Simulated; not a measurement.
{"series": "Core levels after adsorption of SiMe3(NEt2) on hydroxylated amorphous oxides", "what_changes": "the oxide", "about": "These values are gathered from the members' own records, and the series may have further members that aren't given here. A pair of members is compared in the methods that have both. The methods disagree on it if two put it in opposite orders, each by more than any stated margin, and it's otherwise too close to tell if one is within that margin. Signs are counted likewise. A percentage is null where the mean size is within the margin. Agreement between methods doesn't show that they're right.", "quantities": [{"quantity": "Si 2p3/2 binding energy from the clean face's vacuum level, in eV", "methods_and_checks": ["Plane-wave PAW DFT in VASP 6.6.1, as the difference of total energies with and without a core hole, corrected on a surface for the hole's periodic images. Each functional takes the same structure, which r²SCAN+rVV10 in our DFT code relaxed, mostly from a learned potential's proposal. Each element's binding energies are tied to one measured line, so the functionals' agreement on their size shows little, and it's their changes between members that test them. The runs have a frozen core, and on our test molecules r²SCAN's 2p shifts of Al, Si, P and S were on average 6 to 7% larger than all-electron PySCF's, by up to 0.6 eV, and some metals' were off by as large a share or more. A small shift whose initial- and final-state parts nearly cancel can be off by a larger one. A member with unlike atoms of an element gives the sort that its note names. Unless the quantity names an element, that atom can be of another element from one member to the next, as the one that binds comes first. Outside metals each face has its own zero, its vacuum level, so a change of binding energy between faces includes that of their potentials, and spectra wouldn't show it as it stands. Members can differ in their site and coverage, and their own records have the known errors."], "members": [{"member": "amorphous Al₂O₃ with 7.2 OH per nm²", "note": "2p3/2 of Si in SiMe3(NEt2) (which has no bond to the surface), bonded to N and 3 C; its sort is unchecked against measurements", "r²SCAN": 105.68, "HSE06": 105.71, "PBEsol": 105.61}, {"member": "amorphous SiO₂ with 4.1 OH per nm²", "note": "2p3/2 of Si in SiMe3(NEt2) (which has no bond to the surface), bonded to N and 3 C; its sort is unchecked against measurements", "r²SCAN": 106.06, "HSE06": 106.09, "PBEsol": 106.02}], "agreement": {"margin": 0.1, "all methods": {"on_each_member's_sign": {"agree": 2, "disagree": 0}, "on_each_pair's_order": {"agree": 1, "disagree": 0}}, "HSE06 against r²SCAN": {"on_each_member's_sign": {"agree": 2, "disagree": 0}, "on_each_pair's_order": {"agree": 1, "disagree": 0}, "mean_difference": 0.03, "mean_absolute_difference_as_percent_of_the_mean_size": 0.0, "mean_absolute_difference_in_changes_between_members_as_percent_of_their_mean_size": 0.0}, "PBEsol against r²SCAN": {"on_each_member's_sign": {"agree": 2, "disagree": 0}, "on_each_pair's_order": {"agree": 1, "disagree": 0}, "mean_difference": -0.055, "mean_absolute_difference_as_percent_of_the_mean_size": 0.1, "mean_absolute_difference_in_changes_between_members_as_percent_of_their_mean_size": 7.9}}}, {"quantity": "shift from free SiMe3(NEt2)'s Si bonded to N and 3 C, in eV", "methods_and_checks": ["Plane-wave PAW DFT in VASP 6.6.1, as the difference of total energies with and without a core hole, corrected on a surface for the hole's periodic images. Each functional takes the same structure, which r²SCAN+rVV10 in our DFT code relaxed, mostly from a learned potential's proposal. Each element's binding energies are tied to one measured line, so the functionals' agreement on their size shows little, and it's their changes between members that test them. The runs have a frozen core, and on our test molecules r²SCAN's 2p shifts of Al, Si, P and S were on average 6 to 7% larger than all-electron PySCF's, by up to 0.6 eV, and some metals' were off by as large a share or more. A small shift whose initial- and final-state parts nearly cancel can be off by a larger one. A member with unlike atoms of an element gives the sort that its note names. Unless the quantity names an element, that atom can be of another element from one member to the next, as the one that binds comes first. Outside metals each face has its own zero, its vacuum level, so a change of binding energy between faces includes that of their potentials, and spectra wouldn't show it as it stands. Members can differ in their site and coverage, and their own records have the known errors."], "members": [{"member": "amorphous Al₂O₃ with 7.2 OH per nm²", "note": "2p3/2 of Si in SiMe3(NEt2) (which has no bond to the surface), bonded to N and 3 C; counted from free SiMe3(NEt2)'s Si bonded to N and 3 C; its sort is unchecked against measurements", "r²SCAN": -0.08, "HSE06": -0.07, "PBEsol": -0.15}, {"member": "amorphous SiO₂ with 4.1 OH per nm²", "note": "2p3/2 of Si in SiMe3(NEt2) (which has no bond to the surface), bonded to N and 3 C; counted from free SiMe3(NEt2)'s Si bonded to N and 3 C; its sort is unchecked against measurements", "r²SCAN": 0.31, "HSE06": 0.3, "PBEsol": 0.26}], "agreement": {"margin": 0.1, "all methods": {"on_each_member's_sign": {"agree": 1, "disagree": 0, "too_close_to_tell": 1}, "on_each_pair's_order": {"agree": 1, "disagree": 0}}, "HSE06 against r²SCAN": {"on_each_member's_sign": {"agree": 1, "disagree": 0, "too_close_to_tell": 1}, "on_each_pair's_order": {"agree": 1, "disagree": 0}, "mean_difference": 0.0, "mean_absolute_difference_as_percent_of_the_mean_size": 5.1, "mean_absolute_difference_in_changes_between_members_as_percent_of_their_mean_size": 5.1}, "PBEsol against r²SCAN": {"on_each_member's_sign": {"agree": 1, "disagree": 0, "too_close_to_tell": 1}, "on_each_pair's_order": {"agree": 1, "disagree": 0}, "mean_difference": -0.06, "mean_absolute_difference_as_percent_of_the_mean_size": 30.8, "mean_absolute_difference_in_changes_between_members_as_percent_of_their_mean_size": 5.1}}}, {"quantity": "N 1s binding energy from the clean face's vacuum level, in eV", "methods_and_checks": ["Plane-wave PAW DFT in VASP 6.6.1, as the difference of total energies with and without a core hole, corrected on a surface for the hole's periodic images. Each functional takes the same structure, which r²SCAN+rVV10 in our DFT code relaxed, mostly from a learned potential's proposal. Each element's binding energies are tied to one measured line, so the functionals' agreement on their size shows little, and it's their changes between members that test them. The runs have a frozen core, and on our test molecules r²SCAN's 2p shifts of Al, Si, P and S were on average 6 to 7% larger than all-electron PySCF's, by up to 0.6 eV, and some metals' were off by as large a share or more. A small shift whose initial- and final-state parts nearly cancel can be off by a larger one. A member with unlike atoms of an element gives the sort that its note names. Unless the quantity names an element, that atom can be of another element from one member to the next, as the one that binds comes first. Outside metals each face has its own zero, its vacuum level, so a change of binding energy between faces includes that of their potentials, and spectra wouldn't show it as it stands. Members can differ in their site and coverage, and their own records have the known errors."], "members": [{"member": "amorphous Al₂O₃ with 7.2 OH per nm²", "note": "1s of N in SiMe3(NEt2) (which has no bond to the surface), bonded to 2 C and Si; its sort is unchecked against measurements", "r²SCAN": 403.58, "HSE06": 403.65, "PBEsol": 403.69}, {"member": "amorphous SiO₂ with 4.1 OH per nm²", "note": "1s of N in SiMe3(NEt2) (which has no bond to the surface), bonded to 2 C and Si; its sort is unchecked against measurements", "r²SCAN": 404.31, "HSE06": 404.34, "PBEsol": 404.44}], "agreement": {"margin": 0.1, "all methods": {"on_each_member's_sign": {"agree": 2, "disagree": 0}, "on_each_pair's_order": {"agree": 1, "disagree": 0}}, "HSE06 against r²SCAN": {"on_each_member's_sign": {"agree": 2, "disagree": 0}, "on_each_pair's_order": {"agree": 1, "disagree": 0}, "mean_difference": 0.05, "mean_absolute_difference_as_percent_of_the_mean_size": 0.0, "mean_absolute_difference_in_changes_between_members_as_percent_of_their_mean_size": 5.5}, "PBEsol against r²SCAN": {"on_each_member's_sign": {"agree": 2, "disagree": 0}, "on_each_pair's_order": {"agree": 1, "disagree": 0}, "mean_difference": 0.12, "mean_absolute_difference_as_percent_of_the_mean_size": 0.0, "mean_absolute_difference_in_changes_between_members_as_percent_of_their_mean_size": 2.7}}}, {"quantity": "shift from free SiMe3(NEt2)'s N bonded to 2 C and Si, in eV", "methods_and_checks": ["Plane-wave PAW DFT in VASP 6.6.1, as the difference of total energies with and without a core hole, corrected on a surface for the hole's periodic images. Each functional takes the same structure, which r²SCAN+rVV10 in our DFT code relaxed, mostly from a learned potential's proposal. Each element's binding energies are tied to one measured line, so the functionals' agreement on their size shows little, and it's their changes between members that test them. The runs have a frozen core, and on our test molecules r²SCAN's 2p shifts of Al, Si, P and S were on average 6 to 7% larger than all-electron PySCF's, by up to 0.6 eV, and some metals' were off by as large a share or more. A small shift whose initial- and final-state parts nearly cancel can be off by a larger one. A member with unlike atoms of an element gives the sort that its note names. Unless the quantity names an element, that atom can be of another element from one member to the next, as the one that binds comes first. Outside metals each face has its own zero, its vacuum level, so a change of binding energy between faces includes that of their potentials, and spectra wouldn't show it as it stands. Members can differ in their site and coverage, and their own records have the known errors."], "members": [{"member": "amorphous Al₂O₃ with 7.2 OH per nm²", "note": "1s of N in SiMe3(NEt2) (which has no bond to the surface), bonded to 2 C and Si; counted from free SiMe3(NEt2)'s N bonded to 2 C and Si; its sort is unchecked against measurements", "r²SCAN": 0.2, "HSE06": 0.21, "PBEsol": 0.15}, {"member": "amorphous SiO₂ with 4.1 OH per nm²", "note": "1s of N in SiMe3(NEt2) (which has no bond to the surface), bonded to 2 C and Si; counted from free SiMe3(NEt2)'s N bonded to 2 C and Si; its sort is unchecked against measurements", "r²SCAN": 0.93, "HSE06": 0.91, "PBEsol": 0.89}], "agreement": {"margin": 0.1, "all methods": {"on_each_member's_sign": {"agree": 2, "disagree": 0}, "on_each_pair's_order": {"agree": 1, "disagree": 0}}, "HSE06 against r²SCAN": {"on_each_member's_sign": {"agree": 2, "disagree": 0}, "on_each_pair's_order": {"agree": 1, "disagree": 0}, "mean_difference": -0.005, "mean_absolute_difference_as_percent_of_the_mean_size": 2.7, "mean_absolute_difference_in_changes_between_members_as_percent_of_their_mean_size": 4.1}, "PBEsol against r²SCAN": {"on_each_member's_sign": {"agree": 2, "disagree": 0}, "on_each_pair's_order": {"agree": 1, "disagree": 0}, "mean_difference": -0.045, "mean_absolute_difference_as_percent_of_the_mean_size": 8.0, "mean_absolute_difference_in_changes_between_members_as_percent_of_their_mean_size": 1.4}}}, {"quantity": "C 1s binding energy from the clean face's vacuum level, in eV", "methods_and_checks": ["Plane-wave PAW DFT in VASP 6.6.1, as the difference of total energies with and without a core hole, corrected on a surface for the hole's periodic images. Each functional takes the same structure, which r²SCAN+rVV10 in our DFT code relaxed, mostly from a learned potential's proposal. Each element's binding energies are tied to one measured line, so the functionals' agreement on their size shows little, and it's their changes between members that test them. The runs have a frozen core, and on our test molecules r²SCAN's 2p shifts of Al, Si, P and S were on average 6 to 7% larger than all-electron PySCF's, by up to 0.6 eV, and some metals' were off by as large a share or more. A small shift whose initial- and final-state parts nearly cancel can be off by a larger one. A member with unlike atoms of an element gives the sort that its note names. Unless the quantity names an element, that atom can be of another element from one member to the next, as the one that binds comes first. Outside metals each face has its own zero, its vacuum level, so a change of binding energy between faces includes that of their potentials, and spectra wouldn't show it as it stands. Members can differ in their site and coverage, and their own records have the known errors."], "members": [{"member": "amorphous Al₂O₃ with 7.2 OH per nm²", "note": "1s of C in SiMe3(NEt2) (which has no bond to the surface), bonded to 3 H and Si; its sort is unchecked against measurements", "r²SCAN": 289.22, "HSE06": 289.25, "PBEsol": 289.19}, {"member": "amorphous SiO₂ with 4.1 OH per nm²", "note": "1s of C in SiMe3(NEt2) (which has no bond to the surface), bonded to 3 H and Si; its sort is unchecked against measurements", "r²SCAN": 289.57, "HSE06": 289.59, "PBEsol": 289.57}], "agreement": {"margin": 0.1, "all methods": {"on_each_member's_sign": {"agree": 2, "disagree": 0}, "on_each_pair's_order": {"agree": 1, "disagree": 0}}, "HSE06 against r²SCAN": {"on_each_member's_sign": {"agree": 2, "disagree": 0}, "on_each_pair's_order": {"agree": 1, "disagree": 0}, "mean_difference": 0.025, "mean_absolute_difference_as_percent_of_the_mean_size": 0.0, "mean_absolute_difference_in_changes_between_members_as_percent_of_their_mean_size": 2.9}, "PBEsol against r²SCAN": {"on_each_member's_sign": {"agree": 2, "disagree": 0}, "on_each_pair's_order": {"agree": 1, "disagree": 0}, "mean_difference": -0.015, "mean_absolute_difference_as_percent_of_the_mean_size": 0.0, "mean_absolute_difference_in_changes_between_members_as_percent_of_their_mean_size": 8.6}}}, {"quantity": "shift from free SiMe3(NEt2)'s C bonded to 3 H and Si, in eV", "methods_and_checks": ["Plane-wave PAW DFT in VASP 6.6.1, as the difference of total energies with and without a core hole, corrected on a surface for the hole's periodic images. Each functional takes the same structure, which r²SCAN+rVV10 in our DFT code relaxed, mostly from a learned potential's proposal. Each element's binding energies are tied to one measured line, so the functionals' agreement on their size shows little, and it's their changes between members that test them. The runs have a frozen core, and on our test molecules r²SCAN's 2p shifts of Al, Si, P and S were on average 6 to 7% larger than all-electron PySCF's, by up to 0.6 eV, and some metals' were off by as large a share or more. A small shift whose initial- and final-state parts nearly cancel can be off by a larger one. A member with unlike atoms of an element gives the sort that its note names. Unless the quantity names an element, that atom can be of another element from one member to the next, as the one that binds comes first. Outside metals each face has its own zero, its vacuum level, so a change of binding energy between faces includes that of their potentials, and spectra wouldn't show it as it stands. Members can differ in their site and coverage, and their own records have the known errors."], "members": [{"member": "amorphous Al₂O₃ with 7.2 OH per nm²", "note": "1s of C in SiMe3(NEt2) (which has no bond to the surface), bonded to 3 H and Si; counted from free SiMe3(NEt2)'s C bonded to 3 H and Si; its sort is unchecked against measurements", "r²SCAN": -0.36, "HSE06": -0.34, "PBEsol": -0.45}, {"member": "amorphous SiO₂ with 4.1 OH per nm²", "note": "1s of C in SiMe3(NEt2) (which has no bond to the surface), bonded to 3 H and Si; counted from free SiMe3(NEt2)'s C bonded to 3 H and Si; its sort is unchecked against measurements", "r²SCAN": -0.01, "HSE06": 0.0, "PBEsol": -0.06}], "agreement": {"margin": 0.1, "all methods": {"on_each_member's_sign": {"agree": 1, "disagree": 0, "too_close_to_tell": 1}, "on_each_pair's_order": {"agree": 1, "disagree": 0}}, "HSE06 against r²SCAN": {"on_each_member's_sign": {"agree": 1, "disagree": 0, "too_close_to_tell": 1}, "on_each_pair's_order": {"agree": 1, "disagree": 0}, "mean_difference": 0.015, "mean_absolute_difference_as_percent_of_the_mean_size": 8.1, "mean_absolute_difference_in_changes_between_members_as_percent_of_their_mean_size": 2.9}, "PBEsol against r²SCAN": {"on_each_member's_sign": {"agree": 1, "disagree": 0, "too_close_to_tell": 1}, "on_each_pair's_order": {"agree": 1, "disagree": 0}, "mean_difference": -0.07, "mean_absolute_difference_as_percent_of_the_mean_size": 37.8, "mean_absolute_difference_in_changes_between_members_as_percent_of_their_mean_size": 11.4}}}, {"quantity": "shift from free SiMe3(NEt2)'s C bonded to 2 H, N and C, in eV", "methods_and_checks": ["Plane-wave PAW DFT in VASP 6.6.1, as the difference of total energies with and without a core hole, corrected on a surface for the hole's periodic images. Each functional takes the same structure, which r²SCAN+rVV10 in our DFT code relaxed, mostly from a learned potential's proposal. Each element's binding energies are tied to one measured line, so the functionals' agreement on their size shows little, and it's their changes between members that test them. The runs have a frozen core, and on our test molecules r²SCAN's 2p shifts of Al, Si, P and S were on average 6 to 7% larger than all-electron PySCF's, by up to 0.6 eV, and some metals' were off by as large a share or more. A small shift whose initial- and final-state parts nearly cancel can be off by a larger one. A member with unlike atoms of an element gives the sort that its note names. Unless the quantity names an element, that atom can be of another element from one member to the next, as the one that binds comes first. Outside metals each face has its own zero, its vacuum level, so a change of binding energy between faces includes that of their potentials, and spectra wouldn't show it as it stands. Members can differ in their site and coverage, and their own records have the known errors."], "members": [{"member": "amorphous Al₂O₃ with 7.2 OH per nm²", "note": "1s of C in SiMe3(NEt2) (which has no bond to the surface), bonded to 2 H, N and C; counted from free SiMe3(NEt2)'s C bonded to 2 H, N and C; its sort is unchecked against measurements", "r²SCAN": -0.4, "HSE06": -0.38, "PBEsol": -0.46}, {"member": "amorphous SiO₂ with 4.1 OH per nm²", "note": "1s of C in SiMe3(NEt2) (which has no bond to the surface), bonded to 2 H, N and C; counted from free SiMe3(NEt2)'s C bonded to 2 H, N and C; its sort is unchecked against measurements", "r²SCAN": 0.37, "HSE06": 0.38, "PBEsol": 0.32}], "agreement": {"margin": 0.1, "all methods": {"on_each_member's_sign": {"agree": 2, "disagree": 0}, "on_each_pair's_order": {"agree": 1, "disagree": 0}}, "HSE06 against r²SCAN": {"on_each_member's_sign": {"agree": 2, "disagree": 0}, "on_each_pair's_order": {"agree": 1, "disagree": 0}, "mean_difference": 0.015, "mean_absolute_difference_as_percent_of_the_mean_size": 3.9, "mean_absolute_difference_in_changes_between_members_as_percent_of_their_mean_size": 1.3}, "PBEsol against r²SCAN": {"on_each_member's_sign": {"agree": 2, "disagree": 0}, "on_each_pair's_order": {"agree": 1, "disagree": 0}, "mean_difference": -0.055, "mean_absolute_difference_as_percent_of_the_mean_size": 14.3, "mean_absolute_difference_in_changes_between_members_as_percent_of_their_mean_size": 1.3}}}, {"quantity": "shift from free SiMe3(NEt2)'s C bonded to 3 H and C, in eV", "methods_and_checks": ["Plane-wave PAW DFT in VASP 6.6.1, as the difference of total energies with and without a core hole, corrected on a surface for the hole's periodic images. Each functional takes the same structure, which r²SCAN+rVV10 in our DFT code relaxed, mostly from a learned potential's proposal. Each element's binding energies are tied to one measured line, so the functionals' agreement on their size shows little, and it's their changes between members that test them. The runs have a frozen core, and on our test molecules r²SCAN's 2p shifts of Al, Si, P and S were on average 6 to 7% larger than all-electron PySCF's, by up to 0.6 eV, and some metals' were off by as large a share or more. A small shift whose initial- and final-state parts nearly cancel can be off by a larger one. A member with unlike atoms of an element gives the sort that its note names. Unless the quantity names an element, that atom can be of another element from one member to the next, as the one that binds comes first. Outside metals each face has its own zero, its vacuum level, so a change of binding energy between faces includes that of their potentials, and spectra wouldn't show it as it stands. Members can differ in their site and coverage, and their own records have the known errors."], "members": [{"member": "amorphous Al₂O₃ with 7.2 OH per nm²", "note": "1s of C in SiMe3(NEt2) (which has no bond to the surface), bonded to 3 H and C; counted from free SiMe3(NEt2)'s C bonded to 3 H and C; its sort is unchecked against measurements", "r²SCAN": -0.43, "HSE06": -0.41, "PBEsol": -0.5}, {"member": "amorphous SiO₂ with 4.1 OH per nm²", "note": "1s of C in SiMe3(NEt2) (which has no bond to the surface), bonded to 3 H and C; counted from free SiMe3(NEt2)'s C bonded to 3 H and C; its sort is unchecked against measurements", "r²SCAN": 0.5, "HSE06": 0.5, "PBEsol": 0.44}], "agreement": {"margin": 0.1, "all methods": {"on_each_member's_sign": {"agree": 2, "disagree": 0}, "on_each_pair's_order": {"agree": 1, "disagree": 0}}, "HSE06 against r²SCAN": {"on_each_member's_sign": {"agree": 2, "disagree": 0}, "on_each_pair's_order": {"agree": 1, "disagree": 0}, "mean_difference": 0.01, "mean_absolute_difference_as_percent_of_the_mean_size": 2.2, "mean_absolute_difference_in_changes_between_members_as_percent_of_their_mean_size": 2.2}, "PBEsol against r²SCAN": {"on_each_member's_sign": {"agree": 2, "disagree": 0}, "on_each_pair's_order": {"agree": 1, "disagree": 0}, "mean_difference": -0.065, "mean_absolute_difference_as_percent_of_the_mean_size": 14.0, "mean_absolute_difference_in_changes_between_members_as_percent_of_their_mean_size": 1.1}}}]}